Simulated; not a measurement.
{"formula": "Cs3PtO4", "space_group": "I4/mmm", "property": "refractive index and optical absorption", "method": {"name": "r²SCAN by independent particles, moved to HSE06's gap, without excitons, local fields, phonons or spin–orbit coupling", "program": "dft", "known_error": "We have no test on magnets, and in our tests on 54 other crystals with direct gaps over 1.2 eV, it missed the refractive index measured below the gap by 3% on average."}, "notes": ["Spin–orbit coupling, which is left out, may change the gap and this spectrum.", "The onsets share the error of HSE06's gap. In our one test on a magnet of a 4d or 5d metal HSE06's gap was about 2 eV wider than the measured one, and in 44 magnetic insulators of 3d metals it missed by 0.7 eV on average.", "The remaining notes are on the crystal's structure and ground state.", "The magnetic orders were compared without spin–orbit coupling, which is strong on Pt, and can change which is lowest.", "r²SCAN can choose the wrong magnetic order, or give one to a crystal that really has none."], "caution": "Some of these results are doubtful; see the notes after them.", "values": {"refractive_index_at_long_wavelengths": 2.11, "electronic_permittivity": 4.45, "refractive_index_at_589_nm": 2.53, "refractive_index_at_589_nm_by_polarisation": {"across c": 2.75, "along c": 2.01}, "birefringence_at_long_wavelengths": 0.512, "birefringence_at_589_nm": 0.745, "abbe_number": null, "onset_of_direct_absorption_at_1_per_μm_eV": 2.11, "onset_above_band_gap_eV": 0.05, "onset_of_direct_absorption_at_10_per_μm_eV": 2.35, "direct_absorption_at_589_nm_per_μm": 0.79, "efficiency_of_an_ideal_solar_cell_0.5_μm_thick_by_direct_absorption_percent": 17.1}, "structure": {"cell": {"a": 6.858, "c": 7.839}, "sites": [["Cs", "2a", 0, 0, 0], ["Cs", "4d", 0, 0.5, 0.25], ["Pt", "2b", 0, 0, 0.5], ["O", "8h", 0.3055, 0.3055, 0]], "relaxed_in": "r²SCAN", "starting_structure": "a calculated one from the Alexandria database"}, "ground_state": {"method": "r²SCAN", "program": "dft", "energy_above_hull_meV_per_atom": 0, "magnetic_order": "antiferromagnetic"}, "notes_on_the_results": {"notes": ["Every transition is moved up by 1.15 eV, which makes the least direct gap 2.08 eV, as in HSE06. That is also its band gap, to within 0.02 eV.", "The transition across r²SCAN's least direct gap is forbidden or nearly so: its Kane energy 2|p|²/m is under 0.01 eV. The first transition at that point whose mean Kane energy is 1 eV or more lies 1.61 eV higher.", "Up to 9 eV, the mean ε₂, smoothed by 0.1 eV, has 5 peaks, of which the lowest in energy and the most prominent are 1.4 at 2.3 eV, 7.2 at 3.0 eV, 3.9 at 3.9 eV and 5.7 at 8.3 eV.", "Light of 589 nm lies above the direct gap, so the index there is the real part of a complex one, which we haven't tested and which can change fast with the wavelength. The mean index rises by 0.2422 from 656 to 486 nm, for an Abbe number of 6.3, which doesn't count, since the crystal absorbs at or near those wavelengths.", "Sunlight (AM1.5G) offers 13.2 mA/cm² above the band gap of 2.06 eV, of which a film 500 nm thick on a mirror, with no reflection at its front, absorbs 10.6. With only the radiative loss of a perfect absorber with that gap, a film's efficiency would be 17.1%. That is as uncertain as the absorption near the edge.", "The shift exceeds the gap that it corrects, so the strength of the absorption near the edge is uncertain. Where that absorption is strong, the index is uncertain too, even at long wavelengths. In a magnet one shift for all transitions is crude, and those within an ion's own shell, which colour many such crystals, are missing. If p, d or f levels of Pt form a band edge, spin–orbit coupling mixes them, which can brighten a weak or forbidden transition, though not one that parity forbids.", "The remaining notes are on the crystal's structure and ground state.", "Without a U, the gap in r²SCAN of a compound with moments on an open d shell can be several times too narrow."]}, "run_times": {"this_property": ["HSE06 single point with band energies (16 atoms, 3×3×3 k-mesh, bands at 6 k-points, spin-polarised): 24 s on 16 vCPUs (AMD EPYC).", "r²SCAN single point with independent-particle optics (16 atoms, 96 k-points, 48-point k-mesh for the optics, 148 bands, k·p interpolation between the k-points, spin-polarised): 1.9 min on 4 vCPUs (AMD EPYC).", "r²SCAN single point with independent-particle optics (16 atoms, 96 k-points, 1 k-point for the optics, 34 empty bands, spin-polarised): 41 s on 4 vCPUs (AMD EPYC).", "Together these used 17 vCPU-minutes."]}}